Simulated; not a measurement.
{"formula": "CaZnAsI", "space_group": "R-3m", "property": "band gap", "method": {"name": "HSE06, without phonons or spin–orbit coupling, but for the values that name the coupling", "program": "dft", "known_error": "In our tests on 150 semiconductors to which it gave 1 to 4 eV, HSE06 missed the measured gap by 0.3 eV on average, and was up to about 1 eV too narrow in ionic ones."}, "notes": ["The change that spin–orbit coupling makes to the gap is from HSE06 made self-consistent with it.", "In our tests on 16 gaps under 4 eV, HSE06 with the coupling was 0.2 eV narrower than measured on average, and it can be 1 eV narrower in an ionic crystal.", "Coordinates of k are in the reciprocal axes of the conventional cell."], "values": {"band_gap_eV": 1.51, "gap_type": "direct", "valence_top_at": "Γ", "conduction_bottom_at": "Γ", "least_direct_gap_eV": 1.51, "band_gap_with_spin_orbit_eV": 1.38, "least_direct_gap_with_spin_orbit_eV": 1.38}, "structure": {"cell": {"a": 4.206, "c": 42.523}, "sites": [["Ca", "6c", 0, 0, 0.081], ["Zn", "6c", 0, 0, 0.3119], ["As", "6c", 0, 0, 0.3724], ["I", "6c", 0, 0, 0.2079]], "relaxed_in": "r²SCAN+rVV10", "starting_structure": "a calculated one from the Alexandria database"}, "ground_state": {"method": "r²SCAN+rVV10", "program": "dft", "energy_above_hull_meV_per_atom": 20, "band_gap_eV": 1.05, "band_gap_with_spin_orbit_eV": 0.93, "magnetic_order": "none"}, "notes_on_the_results": {"notes": ["The conduction bands are as low at the zone-boundary point k = (0, 0, 1.5), to within 0.01 eV."]}, "run_times": {"this_property": ["HSE06 single point with band energies, 2 runs (8 atoms): 8 s (16 k-points, bands at 1 k-point) and 30 s (100 k-points, bands at 2 k-points) on 16 vCPUs (AMD EPYC).", "HSE06+SOC single point with band energies (8 atoms, 16 k-points, bands at 1 k-point): 47 s on 16 vCPUs (AMD EPYC).", "Together these used 23 vCPU-minutes."]}}